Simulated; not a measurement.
{"property": "capture of carriers at a defect's level", "host": "4H-SiC", "formula": "SiC", "space_group": "P6_3mc", "defect": "Ti on a site of Si next to an interstitial N", "symbol": "Ti_Si–N_i", "level": "(+1/0)", "lies_on": "the quasi-cubic site of Si", "method": "Every value is calculated by DFT, and not measured, in our plane-wave PAW DFT code. Each is under its method's name: the screened hybrid HSE06; DD-r²SCAN, which is r²SCAN with a share of 1/ε∞ = 0.151 of unscreened exact exchange; the middle-range hybrid HISS; or plain r²SCAN, whose gap is too narrow. The cell has 160 sites, on r²SCAN's lattice, with a shifted 2×2×2 k-mesh and smooth cutoffs centred on 480 eV (HSE06 and HISS) and 510 eV (DD-r²SCAN and r²SCAN). Each charge's start came from a search of many sites, shapes and spins in r²SCAN and HSE06, on an earlier build. HSE06 relaxed those starts. To find two states that a downhill path joins, one charge's structure is then given the other charge and relaxed. Each method relaxed both states at those spins, and followed each along the line through the minima, with closed shells kept unpolarised. Lower electronic states were searched for at both minima's structures, and not at the other points. The points take a looser SCF tolerance than the default, which moved a test's energy by under 0.2 meV. Where the carrier leaves its orbital on the defect, the difference of the two curves is extended as a straight line. Levels have Kumagai and Oba's correction (Phys. Rev. B 89, 195205), and count from that method's own band edges. The ions beyond the cell are added, as a second vibration that a point charge displaces, to the relaxation energies, Huang–Rhys factors, light, barriers and cross-sections. Cross-sections follow Alkauskas, Yan and Van de Walle (Phys. Rev. B 90, 075202), on each method's anharmonic curves. All take HSE06's electron–phonon coupling with the bands within 26 meV of the edge, uncorrected for the cell's charge, and a point charge's Sommerfeld factor at HSE06's harmonic mean mass. That analysis is by our own code. There is no spin–orbit coupling, dispersion term, vibrational entropy or narrowing of the gap by vibrations.", "lab_check": {"result": "This kind missed most of the marks that were set before it was compared with measurements. Only its levels passed. The figures are HSE06's, mostly for Si, Ge and GaN, and no gate oxide or silicon nitride was checked.", "levels": "Passed in HSE06 and DD-r²SCAN, and missed in the other two. 55 of 57 were found, and missed by 0.13 eV on average (10% of the gap), and by up to 0.67. DD-r²SCAN's missed by 0.13, HISS's by 0.18 and r²SCAN's by 0.28. Differences within a host missed by 0.14 eV, which is 90% of their mean size, though those over 0.2 eV had the right sign in 93% of pairs. The only three in oxides (Ga₂O₃ and ZnO) were all about 0.4 eV too shallow (34 to 71% of their depth). HSE06's gaps of GaN and AlN are 8% too narrow, and the other hybrids' 5 to 16% too wide. Oxides' gaps may be further off.", "relaxation_energies": "Missed. 20 were too large by 0.17 eV on average (53% of the measured mean), as an offset and not a factor, and the other hybrids' were larger still. In GaN about 0.07 eV of that comes from how the measured ones are defined. Changes within a host were good to 28%, and those over 0.1 eV had the right sign in 96% of pairs. Ten phonon energies were 37% too low, largely as they leave out the ions beyond the cell.", "light": "Missed. All 16 energies were too low, by 0.45 eV on average (17%; DD-r²SCAN's missed by 12% and HISS's by 11%) and by up to 1.3 in ZnO, though changes over 0.2 eV within a host all had the right sign. Ten widths in GaN were within 11% on average, but their order was unreliable.", "cross_sections": "Missed badly. 30 of 44 got a value. The 16 that release under three times their relaxation energy were off by a median factor of 10, and by up to 10⁵. The other 14 were off by a median factor of about 6,000, and by up to 10¹⁰ or more, nearly all too low, as were all 7 at attractive centres.", "barriers": "Missed. The cross-sections' own had a value for only 11, which missed by 0.02 eV on average, or as much as their size. Of the 16 classical barriers on the curves, 8 were under 0.1 eV, and the rest were 0.12 to 2.3 eV. So a high barrier or a small cross-section here doesn't show that the real capture is slow."}, "known_error": "A random sample, of 69 levels of 25 defects, was repeated in HSE06 in a cell about twice as large, at one k-point. In gaps over 2 eV the levels moved by 0.3% of the gap on average, the relaxation energies by 1.5% of their mean and the barriers by 5% of theirs. In narrower gaps those were 1.3%, 7% and 27%, the last mostly in a few cases. Cross-sections typically moved under twofold, but at worst by over 10⁵ (in Ge). By the later, fuller set of those repeats, about one in nine distances between the minima, and one in seven Huang–Rhys factors, moved by 10% or more. Searching 26 crossings in all coordinates changed their barriers by about 20% of their mean, and lowered 5 by over 0.1 eV. In a small cell, VASP's HSE06 repeated 172 sums of the two relaxation energies to 0.3% of their mean in the wider gaps, and to 0.5% in the narrower. In one more it ended in another electronic state, and was 55% higher. A barrier that rests on an extended curve is rough. Searching 61 defects again, with three times the random moves, found a lower state at 7 of their 183 stable charges (4%).", "definitions": "Q is the mass-weighted distance along the straight line from the higher charge's minimum (x = 0) to the lower's (x = 1). A charge's relaxation energy is its energy at the other's structure above its own minimum. Its phonon energy is from the cell's curvature along Q about that minimum, and its Huang–Rhys factor counts the phonons in its relaxation. A barrier on the curves is the least classical energy at which the two states meet, with the carrier at its band's edge. Tunnelling or a crossing off the line can make a real activation energy far lower, and a repulsive centre's field adds to it. Marcus's is (released − λ)²/4λ, for the mean relaxation energy λ, where the two are within twofold. A capture is inverted if it releases more than the final charge's relaxation energy. Light's energies are vertical ones, between the level and that band's edge. They're given where they lie in the gap and both charges keep the carrier on the defect, and don't show that it glows. A width is at half height, for a Gaussian. It takes one vibration along the line for all those in the cell, and so is narrower than they would give wherever soft and stiff ones both take part. A cross-section is for direct capture by many phonons alone, into one final structure, and is the coefficient over √(3kT/m), with the density-of-states mass. It leaves out capture through excited or hydrogen-like states, other vibrations, Auger capture and light, so a real one can be far larger. The carrier is taken to be in its band, though many oxides trap holes by themselves. A host's atom between the sites, with an empty site beside it, has sometimes just swung aside by about 1 Å, with its bonds whole. A small v is a vacancy.", "notes_with_values_in_HSE06_unless_they_name_another_method": ["Some of these results are doubtful; see the notes after them."], "band_gap_eV": {"HSE06": 3.14, "DD-r²SCAN": 3.5, "HISS": 3.68, "r²SCAN": 2.61}, "level_above_valence_band_eV": {"HSE06": 0.41, "DD-r²SCAN": 0.48, "HISS": 0.47, "r²SCAN": 0.16}, "distance_between_the_minima_u½Å": {"HSE06": 0.87, "DD-r²SCAN": 0.85, "HISS": 0.94, "r²SCAN": 0.76}, "longest_move_of_an_atom_Å": {"HSE06": 0.09, "DD-r²SCAN": 0.09, "HISS": 0.09, "r²SCAN": 0.08}, "part_of_each_relaxation_energy_from_ions_beyond_the_cell_eV": 0.09, "states": [{"charge": 1, "net_spin_μB": 0, "structure_in_HSE06": "One N lies 0.87 Å from a 4-fold site of C, with 1 C at 1.28 Å, 1 Si at 1.71 Å and 1 Ti at 1.97 Å. One Ti lies on a 4-fold site of Si, with 1 N at 1.97 Å and 5 C at 2.00 to 2.83 Å. Those two atoms are 1.97 Å apart. Of the host's other atoms, these have drawn apart: Si–C from 1.89 to 2.76 Å.", "relaxation_energy_eV": {"HSE06": 0.4, "DD-r²SCAN": 0.39, "HISS": 0.5, "r²SCAN": 0.3}, "phonon_energy_meV": {"HSE06": 59, "DD-r²SCAN": 60, "HISS": 62, "r²SCAN": 56}, "Huang_Rhys_factor": {"HSE06": 6.1, "DD-r²SCAN": 5.9, "HISS": 7.4, "r²SCAN": 4.5}}, {"charge": 0, "net_spin_μB": 1, "structure_in_HSE06": "One N lies 0.88 Å from a 4-fold site of C, with 1 C at 1.34 Å, 1 Si at 1.67 Å and 1 Ti at 1.92 Å. One Ti lies on a 4-fold site of Si, with 1 N at 1.92 Å and 4 C at 2.01 to 2.05 Å. Those two atoms are 1.92 Å apart. Of the host's other atoms, these have drawn apart: Si–C from 1.89 to 2.76 Å.", "relaxation_energy_eV": {"HSE06": 0.47, "DD-r²SCAN": 0.46, "HISS": 0.58, "r²SCAN": 0.36}, "phonon_energy_meV": {"HSE06": 66, "DD-r²SCAN": 67, "HISS": 70, "r²SCAN": 63}, "Huang_Rhys_factor": {"HSE06": 6.5, "DD-r²SCAN": 6.3, "HISS": 7.8, "r²SCAN": 4.9}}], "electron_capture": {"reaction": "Ti_Si–N_i(+1) + e⁻ → Ti_Si–N_i(0)", "centre": "attractive", "energy_released_eV": {"HSE06": 2.73, "DD-r²SCAN": 3.03, "HISS": 3.21, "r²SCAN": 2.44}, "barrier_rests_on_an_extended_curve_in": "HSE06 and r²SCAN", "barrier_on_the_curves_eV": {"DD-r²SCAN": "over 2.5", "HISS": "over 2.5", "r²SCAN": "over 2.5"}, "Marcus's_barrier_eV": {"HSE06": "over 2.5", "DD-r²SCAN": "over 2.5", "HISS": "over 2.5", "r²SCAN": "over 2.5"}, "emitted_light_eV": {"HSE06": 2.26, "DD-r²SCAN": 2.56, "HISS": 2.63, "r²SCAN": 2.09}, "its_width_at_0_K_eV": {"HSE06": 0.45, "DD-r²SCAN": 0.45, "HISS": 0.5, "r²SCAN": 0.4}, "absorbed_light_that_frees_the_carrier_eV": {"HSE06": 3.14, "DD-r²SCAN": 3.42}, "doubts_on_the_cross_section": "In HSE06 the capture releases over three times its relaxation energy, where one vibration gives far too little, and other routes usually take over. An attractive centre often captures much faster through its hydrogen-like states.", "direct_multiphonon_cross_section_at_300_K_cm²": {"HSE06": "under 1e-24", "DD-r²SCAN": "under 1e-24", "HISS": "under 1e-24", "r²SCAN": "under 1e-24"}, "in_HSE06": {"coupling_eV_per_u½Å": 0.034, "coupling_taken_at": "Ti_Si–N_i(0)", "Sommerfeld_factor_at_300_K": 9.5}}, "hole_capture": {"reaction": "Ti_Si–N_i(0) + h⁺ → Ti_Si–N_i(+1)", "centre": "neutral", "energy_released_eV": {"HSE06": 0.41, "DD-r²SCAN": 0.48, "HISS": 0.47, "r²SCAN": 0.16}, "barrier_on_the_curves_eV": {"HSE06": 0.0, "DD-r²SCAN": 0.01, "HISS": 0.0, "r²SCAN": 0.02}, "Marcus's_barrier_eV": {"HSE06": 0.0, "DD-r²SCAN": 0.0, "HISS": 0.0, "r²SCAN": 0.02}, "emitted_light_eV": {"DD-r²SCAN": 0.08}, "absorbed_light_that_frees_the_carrier_eV": {"HSE06": 0.88, "DD-r²SCAN": 0.94, "HISS": 1.05, "r²SCAN": 0.52}, "direct_multiphonon_cross_section_at_300_K_cm²": {"HSE06": 1.4e-15, "DD-r²SCAN": 1.3e-15, "HISS": 1.3e-15, "r²SCAN": 6.5e-16}, "its_range_among_the_hybrids_in_decades": 0.0, "in_HSE06": {"coupling_eV_per_u½Å": 0.021, "coupling_taken_at": "Ti_Si–N_i(+1)", "Sommerfeld_factor_at_300_K": 1.0, "coefficient_at_300_K_cm³_per_s": 1.2e-08, "cross_section_cm²": {"150 K": 2e-15, "450 K": 1e-15}, "its_activation_energy_near_300_K_eV": -0.02}}, "agreement_between_methods": {"the_level_lies": {"in the gap's lower half": "HSE06, DD-r²SCAN, HISS and r²SCAN"}, "the_lower_barrier_on_the_curves_is": {"the hole's": "HSE06, DD-r²SCAN, HISS and r²SCAN"}, "the_electron's_capture_is": {"inverted": "HSE06, DD-r²SCAN, HISS and r²SCAN"}, "the_hole's_capture_is": {"inverted": "HSE06 and DD-r²SCAN", "not inverted": "HISS and r²SCAN"}, "range_of_λ_among_the_hybrids_as_percent_of_its_mean": 24}, "atoms_in_HSE06": {"orbital_that_takes_the_carrier": "By Löwdin's projections at x = 0.5 and one k-point, which can make like atoms differ, it has 36% on N1 (mostly p), 15% on C1 (mostly p), 6% on Si2 (mostly p) and 6% on Si3 (mostly p), and 7% on the half of the atoms that is furthest from the defect.", "bonds_and_near_distances_that_change_most_Å_from_+1_to_0": ["Si2–C1 1.951 → 1.854", "Si3–C1 1.948 → 1.854", "C5–Ti1 2.832 → 2.925", "C1–N1 1.282 → 1.336", "N1–Ti1 1.970 → 1.924", "Si1–N1 1.705 → 1.671"], "columns": "atom | place at x = 0, in Å from the defect's middle | move to x = 1, in Å | moments at x = 0 and 1, in μB | Bader charges likewise", "nearest_atoms": ["Ti1 | -0.34 -0.20 -0.90 | 0.01 0.00 0.08 | 0.00 0.01 | 1.85 1.87", "N1 | 0.34 0.20 0.90 | 0.02 0.01 0.02 | 0.00 0.43 | -1.54 -1.57", "C1 | -0.76 -0.44 1.07 | -0.02 -0.01 0.09 | 0.00 0.15 | -0.68 -1.12", "Si1 | 1.51 0.88 1.94 | 0.00 0.00 -0.01 | 0.00 0.03 | 2.93 2.94", "C2 | -0.34 1.76 -1.33 | 0.00 -0.01 -0.01 | 0.00 0.01 | -2.62 -2.66", "C3 | 1.35 -1.18 -1.33 | -0.01 0.00 -0.01 | 0.00 0.01 | -2.62 -2.65", "C4 | -2.06 -1.19 -1.36 | 0.01 0.00 0.02 | 0.00 0.00 | -2.69 -2.70", "Si2 | -0.42 -2.15 1.93 | -0.02 0.04 -0.04 | 0.00 0.07 | 2.83 2.86", "Si3 | -2.08 0.71 1.93 | 0.02 -0.03 -0.04 | 0.00 0.07 | 2.83 2.86", "C5 | -0.35 -0.20 -3.73 | 0.00 0.00 -0.01 | 0.00 0.00 | -2.83 -2.84"]}, "curves_in_HSE06": {"columns": "x | Q in u½Å | the cell's energy in eV above its own minimum, of Ti_Si–N_i(+1) | of Ti_Si–N_i(0). Brackets mark a point that the curve leaves out, as one charge's electrons are changing their state there or before it, and a dash one that wasn't obtained.", "points": ["-2.93 | -2.55 | 2.589 | (4.970)", "-2.13 | -1.86 | 1.394 | 3.343", "-1.39 | -1.21 | 0.596 | 2.030", "-0.67 | -0.58 | 0.139 | 1.029", "0.00 | 0.00 | 0.000 | 0.383", "0.25 | 0.22 | 0.020 | 0.218", "0.50 | 0.44 | 0.079 | 0.098", "0.75 | 0.65 | 0.178 | 0.025", "1.00 | 0.87 | 0.316 | 0.000", "1.60 | 1.39 | 0.802 | 0.146", "2.20 | 1.92 | 1.505 | 0.609", "2.81 | 2.45 | (2.365) | 1.406", "3.44 | 3.00 | (3.412) | 2.599"]}, "host_crystal": {"primitive_cell_Å": ["3.0779 0.0000 0.0000", "-1.5390 2.6655 0.0000", "0.0000 0.0000 10.0772"], "supercell_matrix": [[0, 4, 0], [2, -1, -1], [-5, -2, 0]], "nearest_image_Å": 12.3, "means_over_directions_in_r²SCAN": {"optical_permittivity": 6.64, "static_permittivity": 10.0, "mean_longitudinal_optical_phonon_meV": 121}, "masses_of_one_band_and_valley_in_HSE06": {"electron": {"density_of_states": 0.35, "harmonic_mean": 0.34}, "hole": {"density_of_states": 1.6, "harmonic_mean": 0.68}}}, "notes_on_the_results": {"notes_with_values_in_HSE06_unless_they_name_another_method": ["This Ti_Si–N_i(+1) lies 0.19 eV above the lowest that was found at that charge, which lies on the hexagonal site of Si. The level between the two charges' lowest states, which needs a change of site, is at 0.60 eV from the valence band's edge."]}, "run_times": ["HSE06 relaxation and search for lower electronic states in our DFT code, 4 runs (161 atoms): 29 to 36 s each on one H100.", "HSE06 in our DFT code: both charges' relaxations, the points of both curves, and the searches for lower electronic states (161 atoms): 294 s on one H100.", "HSE06 relaxation of the perfect supercell, and band edges in the primitive cell, in our DFT code (160 atoms): 14 s on one H200.", "HSE06 electron–phonon couplings with the band edges in our DFT code (161 atoms): 146 s on one H100.", "DD-r²SCAN in our DFT code: both charges' relaxations, the points of both curves, and the searches for lower electronic states (161 atoms): 438 s on one H100.", "DD-r²SCAN relaxation of the perfect supercell, and band edges in the primitive cell, in our DFT code (160 atoms): 15 s on one H200.", "HISS in our DFT code: both charges' relaxations, the points of both curves, and the searches for lower electronic states (161 atoms): 355 s on one H100.", "HISS relaxation of the perfect supercell, and band edges in the primitive cell, in our DFT code (160 atoms): 38 s on one H200.", "r²SCAN in our DFT code: both charges' relaxations, the points of both curves, and the searches for lower electronic states (161 atoms): 1,516 s on 32 vCPUs (AMD EPYC 9755).", "r²SCAN relaxation of the perfect supercell, and band edges in the primitive cell, in our DFT code (160 atoms): 17 s on 32 vCPUs (AMD EPYC)."]}